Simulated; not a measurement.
{"formula": "InGa3N4", "space_group": "Cm", "property": "core-level binding energy in X-ray photoemission", "of": {"line": "N 1s"}, "method": {"name": "HSE06 without the valence electrons' spin–orbit coupling, with a core electron taken out of one atom in a supercell of 64 atoms, and the valence electrons relaxed (ΔSCF)", "program": "dft", "known_error": "In our tests without moments, this calculation in HSE06 missed 25 measured lines of B to Ti by 0.45 eV on average, mostly on the low side."}, "notes": ["The hole leaves the supercell charged. The DFT code adds 0.36 eV for its periodic images, with the electrons' permittivity of 5.9 to 6.2 that it gives in r²SCAN.", "Counted from the valence band's top, an energy tells as much of that top as of the atom's charge, and a spectrum that is counted from the Fermi level would lie higher.", "The sites of N are numbered as the structure lists them, and a value without a site is the mean over its atoms.", "The energies are the calculation's own, with no measured line to set their scale. In the supercell, the DFT code's search for a lower state of the electrons was off. Satellites, vibrations and surfaces are left out.", "The remaining notes are on the crystal's structure and ground state.", "The gap in r²SCAN is typically 20 to 30% too narrow, by our tests."], "structure": {"cell": {"a": 12.063, "b": 3.266, "c": 5.681, "beta": 117.8}, "sites": [["In", "2a", 0, 0, 0], ["Ga", "2a", 0.2459, 0, 0.5812], ["Ga", "2a", 0.4981, 0, 0.5038], ["Ga", "2a", 0.7542, 0, 0.0913], ["N", "2a", 0.1994, 0, 0.1997], ["N", "2a", 0.4265, 0, 0.7427], ["N", "2a", 0.6864, 0, 0.6925], ["N", "2a", 0.9374, 0, 0.2919]], "relaxed_in": "r²SCAN", "starting_structure": "an ordered model of a disordered alloy, made by putting other elements into a structure from the Materials Project or the Crystallography Open Database and relaxing it with the learned potential PET-OMat"}, "values": {"binding_energy_from_the_valence_band_top_eV": 394.71, "binding_energy_from_the_valence_band_top_by_site_eV": {"N1": 394.77, "N2": 394.44, "N3": 394.93, "N4": 394.69}, "counted_from": "the valence band's top"}, "ground_state": {"method": "r²SCAN", "program": "dft", "energy_above_hull_meV_per_atom": 55, "magnetic_order": "none"}, "notes_on_the_results": {"notes": ["The same calculation in plain r²SCAN gives a mean of 395.70 eV. Part of that difference is the core's own, and alike in all of the element's crystals."]}, "run_times": {"this_property": ["HSE06 single point (8 atoms, 64 k-points): 15 s on 16 vCPUs (AMD EPYC).", "r²SCAN DFPT permittivity and Born charges with their ground state (8 atoms, 200 k-points, 1,080-point k-mesh for the density and further k-points of its own for the field's response): 48 s on 16 vCPUs (AMD EPYC).", "pydefect, image-charge correction: 2 s on 4 vCPUs (AMD EPYC).", "HSE06 ΔSCF core-level binding energy from a ground state and a spin-polarised core-hole run, 4 runs (64 atoms, 8 k-points): 14 to 16 min each on 32 vCPUs (AMD EPYC), summing to 60 min.", "r²SCAN single point (8 atoms, 64 k-points): 7 s on 4 vCPUs (AMD EPYC).", "r²SCAN ΔSCF core-level binding energy from a ground state and a spin-polarised core-hole run, 4 runs (64 atoms, 8 k-points): 56 to 79 s each on 16 vCPUs (AMD EPYC), summing to 4.4 min.", "Together these used 33 vCPU-hours."]}}